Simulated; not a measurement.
{"formula": "Li7N2H", "space_group": "R-3m", "property": "electric field gradients and quadrupole couplings", "method": {"name": "r²SCAN", "program": "dft", "known_error": "In our tests on 74 crystals, 83 quadrupole couplings of various elements lay typically 10% from the measured ones, and within 25% four times in five, though small ones can be far off."}, "notes": ["The gradients are for atoms at rest. Vzz is the tensor's principal value of largest size. A coupling is the size of eQVzz/h, for the isotope's tabulated quadrupole moment Q (Stone, IAEA, INDC(NDS)-0833, 2021). A site's number counts its element's sites in the structure's order.", "Our tests had no ²H, and no ¹⁴N in a molecule. Where water or a CH₃, NH₃ or NH₄ group turns, a measured coupling is an average, and can be far smaller.", "The remaining notes are on the crystal's structure and ground state.", "The gap in r²SCAN is typically 20 to 30% too narrow, by our tests."], "values": {"sites": {"Li1": {"Vzz_1e21_V_per_m2": -0.76, "asymmetry": 0.0, "isotope": "7Li", "quadrupole_coupling_size_MHz": 0.738, "highest_NQR_line_MHz": 0.369}, "Li2": {"Vzz_1e21_V_per_m2": -0.38, "asymmetry": 0.0, "isotope": "7Li", "quadrupole_coupling_size_MHz": 0.369, "highest_NQR_line_MHz": 0.184}, "Li3": {"Vzz_1e21_V_per_m2": 0.4, "asymmetry": 0.0, "isotope": "7Li", "quadrupole_coupling_size_MHz": 0.386, "highest_NQR_line_MHz": 0.193}, "Li4": {"Vzz_1e21_V_per_m2": 0.37, "asymmetry": 0.0, "isotope": "7Li", "quadrupole_coupling_size_MHz": 0.362, "highest_NQR_line_MHz": 0.181}, "N": {"Vzz_1e21_V_per_m2": 1.08, "asymmetry": 0.0, "Vzz_axis": "along c (towards a neighbouring Li)", "isotope": "14N", "quadrupole_coupling_size_MHz": 0.534, "highest_NQR_line_MHz": 0.4}, "H": {"Vzz_1e21_V_per_m2": -0.074, "asymmetry": 0.0, "isotope": "2H", "quadrupole_coupling_size_MHz": 0.0051, "highest_NQR_line_MHz": 0.0039}}}, "structure": {"cell": {"a": 3.541, "c": 29.356}, "sites": [["Li", "3a", 0, 0, 0], ["Li", "6c", 0, 0, 0.1302], ["Li", "6c", 0, 0, 0.2757], ["Li", "6c", 0, 0, 0.4075], ["N", "6c", 0, 0, 0.0657], ["H", "3b", 0, 0, 0.5]], "relaxed_in": "r²SCAN", "starting_structure": "a calculated one from the Alexandria database"}, "ground_state": {"method": "r²SCAN", "program": "dft", "energy_above_hull_meV_per_atom": 35, "magnetic_order": "none"}, "notes_on_the_results": {"notes": ["By Löwdin's projections, N's p orbital along the axis of Vzz holds 1.63 electrons, and the two across it 1.68 each on average. These counts move charge from anions to cations, so they compare only between sites with like neighbours, and to about 0.03 electron. In our tests an imbalance of under 0.2 electron followed the gradient poorly."]}, "run_times": {"this_property": ["r²SCAN single point with electric field gradients (10 atoms, 432 k-points): 7 s on 4 vCPUs (Intel Xeon).", "r²SCAN single point (10 atoms, 432 k-points): 10 s on 4 vCPUs (Intel Xeon).", "Together these used 68 vCPU-seconds."]}}